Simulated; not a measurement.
{"formula": "Y5Ga2Al", "space_group": "I4/mcm", "property": "plasma frequency and Fermi velocity", "method": {"name": "r²SCAN", "program": "The DFT code and BoltzTraP2 26.3.1", "known_error": "In our tests on 28 metals, its plasma frequencies missed the measured ones by 13% in the median and were mostly too high, most of all in the magnets Fe and FeSn, at 1.7 and 2.6 times the measured."}, "notes": ["BoltzTraP2 interpolated the bands from 2266 irreducible k-points. The sums over the Fermi surface are at 300 K, without spin–orbit coupling. The plasma frequency is Drude's, unscreened. All electrons are taken to have one mean free path λ, which isn't calculated. Correlations that make electrons heavier are left out.", "These are the figures of the magnetic order that is given, and can change much with that order."], "caution": "The crystal's structure or ground state is in some doubt; see the notes after the results.", "values": {"plasma_frequency_eV": 1.81, "rms_fermi_velocity_1e5_m_per_s": 2.28, "resistivity_times_mean_free_path_1e-16_ohm_m2": 37.5, "lowest_plasma_frequency_eV": 1.49, "highest_plasma_frequency_eV": 1.95, "resistivity_times_mean_free_path_along_best_axis_1e-16_ohm_m2": 32.6, "resistivity_times_mean_free_path_along_worst_axis_1e-16_ohm_m2": 53.1, "spin_polarisation_of_current_percent": -15}, "structure": {"cell": {"a": 7.705, "c": 14.249}, "sites": [["Y", "4c", 0, 0, 0], ["Y", "16l", 0.1697, 0.6697, 0.1449], ["Ga", "8h", 0.3783, 0.8783, 0], ["Al", "4a", 0, 0, 0.25]], "relaxed_in": "r²SCAN", "starting_structure": "a calculated one from the Alexandria database"}, "ground_state": {"method": "r²SCAN", "program": "dft", "energy_above_hull_meV_per_atom": 0, "magnetic_order": "ferromagnetic", "kind_of_order_is_decided_in_this_method": false}, "notes_on_the_results": {"notes": ["The plasma frequency is 1.95 eV in the ab plane and 1.49 along c, with a root mean square of 1.81.", "The resistivity times λ is 32.6 × 10⁻¹⁶ Ω m² in the ab plane and 53.1 along c, with a harmonic mean of 37.5.", "The mean plasma frequency is 1.18 eV for the majority spin and 1.37 eV for the minority spin, which add in squares. In these sums the two spins have 0.34 and 0.30 states per eV and atom, with root-mean-square velocities of 2.04 and 2.52 × 10⁵ m/s. With one relaxation time, the current's spin polarisation is 15%, in favour of the minority spin.", "The remaining notes are on the crystal's structure and ground state.", "The magnetic order is undecided, since the lowest states are too close to rank with confidence. DFT often gives a metal weak moments that the real one lacks, so this one's may not be real."]}, "run_times": {"this_property": ["r²SCAN single point with band energies, 15 runs (16 atoms, 245 k-points, spin-polarised): from 40 s (bands at 27 k-points) to 2.9 min (bands at 320 k-points) on 16 vCPUs, summing to 23 min.", "BoltzTraP2, band interpolation and Boltzmann transport, 6 runs (16 atoms): from 4 s (21 bands, 27 irreducible k-points) to 53 s (23 bands, 2,266 irreducible k-points) on 4 vCPUs (AMD EPYC), summing to 82 s.", "Together these used 6.2 vCPU-hours."]}}